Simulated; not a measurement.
{"formula": "NaLiTiN2", "space_group": "C2/m", "property": "band gap", "method": {"name": "HSE06, without phonons or spin–orbit coupling, but for the values that name the coupling", "program": "dft", "known_error": "In our tests on 150 semiconductors to which it gave 1 to 4 eV, HSE06 missed the measured gap by 0.3 eV on average, and was up to about 1 eV too narrow in ionic ones."}, "notes": ["HSE06's band edges were sought on its k-mesh, at points where the ground state's bands lie at or near their edges, and where its own levels pointed to a narrower gap. So a place that symmetry doesn't fix is usually taken from those bands, and is only rough.", "Coordinates of k are in the reciprocal axes of the conventional cell."], "structure": {"cell": {"a": 10.823, "b": 3.389, "c": 7.005, "beta": 99.2}, "sites": [["Na", "4i", 0.1653, 0, 0.1406], ["Li", "4i", 0.1913, 0, 0.5487], ["Ti", "4i", 0.4459, 0, 0.3105], ["N", "4i", 0.1172, 0, 0.8013], ["N", "4i", 0.3849, 0, 0.5551]], "relaxed_in": "r²SCAN", "starting_structure": "a calculated one from the Alexandria database"}, "values": {"band_gap_eV": 3.02, "gap_type": "indirect", "valence_top_at": "near k = (0.58, 0.46, 0.27)", "conduction_bottom_at": "Γ", "least_direct_gap_eV": 3.29, "least_direct_gap_at": "near k = (1, 0.45, 0)", "band_gap_with_spin_orbit_eV": 3.02}, "ground_state": {"method": "r²SCAN", "program": "dft", "energy_above_hull_meV_per_atom": 34, "band_gap_eV": 2.28, "magnetic_order": "none"}, "notes_on_the_results": {"notes": ["Spin–orbit coupling doesn't change the gap in r²SCAN on this structure, and so is taken not to change HSE06's."]}, "run_times": {"this_property": ["HSE06 single point with band energies (10 atoms, 96 k-points, bands at 9 k-points): 28 s on 16 vCPUs (Intel Xeon).", "r²SCAN+SOC single point with band energies (10 atoms, 96 k-points, with a search for the band edges over many further k-points): 13 s on 16 vCPUs (Intel Xeon).", "Together these used 11 vCPU-minutes.", "Of these, the runs added for a study of the band edges with spin–orbit coupling (methods run: r²SCAN+SOC) used 3.5 vCPU-minutes.", "A calculation may also rest on runs that weren't added for it."]}}